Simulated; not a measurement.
{"formula": "Ag2Cr2O7", "space_group": "P-1", "property": "electronic permittivity and Born charges", "method": {"name": "HSE06 perturbation theory, with the ions held, on the structure from r²SCAN", "program": "dft", "known_error": "In our tests of HSE06 on 19 crystals without moments, the electronic permittivity was typically 2% from the measured one, and at worst 35% too low."}, "notes": ["The indices and the reflectance, at normal incidence, hold well below the gap and above the vibrations, and the polarisability is by Clausius and Mossotti's relation. A single permittivity is a mean over directions, and the single index and the reflectance follow from the mean electronic permittivity. The principal indices are listed lowest first, and the birefringence is their spread.", "Tensors have x along a and y in the plane of a and b, and a Born tensor is that of the atom at its site's listed position, with a row for each direction of the field. An element's sites are numbered in the structure's order.", "The structure's stability wasn't tested in HSE06.", "The remaining notes are on the crystal's structure and ground state.", "The gap in r²SCAN is typically 20 to 30% too narrow, by our tests."], "caution": "Some of these results are doubtful; see the notes after them.", "values": {"electronic_permittivity": 4.87, "refractive_index": 2.21, "principal_refractive_indices": [2.098, 2.216, 2.304], "birefringence": 0.206, "reflectance_below_the_gap": 0.142, "electronic_polarisability_Å3_per_formula_unit": 19.6, "electronic_permittivity_tensor": [[4.7, -0.41, 0.11], [-0.41, 4.96, -0.08], [0.11, -0.08, 4.96]], "born_charges_e": [{"site": "Ag1", "mean": 1.34, "tensor": [[1.29, -0.25, 0.01], [0.08, 1.39, 0.11], [0, 0.05, 1.34]]}, {"site": "Ag2", "mean": 1.24, "tensor": [[1.28, 0.13, -0.1], [-0.11, 1.21, -0.21], [-0.07, -0.11, 1.24]]}, {"site": "Cr1", "mean": 3.76, "tensor": [[3.75, 0.07, -0.15], [0.35, 3.8, -0.22], [1.01, 0.05, 3.73]]}, {"site": "Cr2", "mean": 3.59, "tensor": [[3.43, 0.56, 0.86], [0.07, 3.41, 0.15], [0.03, -0.01, 3.92]]}, {"site": "O1", "mean": -1.31, "tensor": [[-2.91, -0.12, -0.28], [-0.07, -0.42, -0.22], [-0.16, -0.16, -0.59]]}, {"site": "O2", "mean": -1.28, "tensor": [[-1.52, 0.82, 0.01], [1.09, -1.94, 0.04], [-0.18, 0.03, -0.39]]}, {"site": "O3", "mean": -1.34, "tensor": [[-0.67, 0.25, 0.55], [-0.01, -0.78, -0.9], [0.05, -0.85, -2.57]]}, {"site": "O4", "mean": -1.45, "tensor": [[-0.86, -0.45, 0.31], [-0.7, -1.95, 1.37], [0.29, 1.07, -1.53]]}, {"site": "O5", "mean": -1.45, "tensor": [[-0.85, -0.46, 0.52], [-0.6, -1.66, 0.86], [0.68, 0.84, -1.84]]}, {"site": "O6", "mean": -1.14, "tensor": [[-0.66, 0.4, -0.17], [0.66, -2.09, -0.27], [-0.08, 0.12, -0.69]]}, {"site": "O7", "mean": -1.96, "tensor": [[-2.28, -0.94, -1.57], [-0.76, -0.97, -0.71], [-1.58, -1.03, -2.62]]}]}, "structure": {"cell": {"a": 6.529, "b": 6.843, "c": 7.091, "alpha": 91.83, "beta": 112.16, "gamma": 94.39}, "sites": [["Ag", "2i", 0.2327, 0.1306, 0.4544], ["Ag", "2i", 0.2549, 0.6505, 0.181], ["Cr", "2i", 0.2555, 0.1594, 0.9809], ["Cr", "2i", 0.3, 0.6559, 0.6852], ["O", "2i", 0.0463, 0.6394, 0.6637], ["O", "2i", 0.1278, 0.3508, -0.0031], ["O", "2i", 0.1666, 0.0674, 0.7485], ["O", "2i", 0.231, 0.0016, 0.1398], ["O", "2i", 0.343, 0.7955, 0.5174], ["O", "2i", 0.3882, 0.4424, 0.6659], ["O", "2i", 0.4609, 0.7566, 0.9358]], "relaxed_in": "r²SCAN", "starting_structure": "a measured one from the Crystallography Open Database"}, "ground_state": {"method": "r²SCAN", "program": "dft", "energy_above_hull_meV_per_atom": 0, "magnetic_order": "none"}, "notes_on_the_results": {"notes": ["Where the gap without exact exchange is narrow or closed, as it is here, HSE06's electronic permittivity can be far off."]}, "run_times": {"this_property": ["HSE06 single point (22 atoms, 36 k-points): 31 s on 16 vCPUs (AMD EPYC).", "HSE06 DFPT permittivity and Born charges with their ground state (22 atoms, 36 k-points, further k-points of its own for the field's response): 2.8 min on 32 vCPUs (AMD EPYC).", "Together these used 99 vCPU-minutes."]}}